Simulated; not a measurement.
{"formula": "FeAl3Si2", "space_group": "Pbcn", "property": "a calculation that gave no result", "of": {"calculation": "a search for hops corrected by DFT", "settings": {"ion": "Al", "by": "interstitial", "directions": 1}}, "method": {"name": "a search for hops corrected by DFT, for the crystal as relaxed in r²SCAN", "program": "UPET 0.3.1, and the DFT code"}, "notes": ["The remaining notes are on the crystal's structure and ground state.", "r²SCAN puts the magnetic metals Cr, Fe and Co too low in energy beside many of their compounds, so one that has been made can seem unstable, most of all where that element is among its competing phases."], "structure": {"cell": {"a": 6.022, "b": 6.025, "c": 9.408}, "sites": [["Fe", "4c", 0, 0.0118, 0.25], ["Al", "4a", 0, 0, 0], ["Al", "8d", 0.1397, 0.3675, 0.1366], ["Si", "8d", 0.1636, 0.3275, 0.8451]], "relaxed_in": "r²SCAN", "starting_structure": "a calculated one from the Materials Project"}, "ground_state": {"method": "r²SCAN", "program": "dft", "energy_above_hull_meV_per_atom": 16, "magnetic_order": "none"}, "notes_on_the_results": {"notes": ["No barrier is given for interstitial Al, since one candidate hop's saddle wasn't reached or wasn't sought, and the learned potential's rough energy halfway along it leaves open that this hop gives a lower path. The search ran in the learned potential PET-MAD, in a supercell of 48 atoms that repeats every 8.5 Å, with the crystal's lattice held. The interstitial is neutral, since the crystal is a metal. As the potential relaxes it in this supercell, without DFT, the interstitial can rest in several forms. Form A is a pair of Al atoms 2.44 Å apart that share one Al2 site. Form B, which is 0.02 eV higher, is a pair of Al atoms 2.42 Å apart that share one Al2 site. Form C, which is 0.02 eV higher, is at (0.12, 0.38, 0.49), with 3 Si at 2.37 to 2.45 Å and 5 Al at 2.39 to 2.62 Å. In r²SCAN, form C is the lowest, and form B is 0.06 eV higher and form A is 0.18 eV higher. Energies are counted from the interstitial's lowest form, and the potential's values, in the same supercell, are in brackets. Those values, all of the potential's other figures below and the lengths of the hops come from structures that the potential relaxed and DFT didn't. The potential's figures are counted from its own lowest form, which it puts 0.04 eV below the one that is lowest in r²SCAN. The interstitial's hop calculated in r²SCAN is one from form A to form A, in which 3 atoms move together, by 1.59, 1.13 and 1.02 Å, with its saddle at 0.36 eV (0.18). The potential's own energies, on structures that it relaxed and DFT didn't, give 0.18 eV in this supercell. Taken as they stand, DFT's give a path along b at 0.36 eV. That figure fails a check, so it may be far off, and doesn't count as a value. In the supercell the potential has 0.18 eV for the saddle that limits its own easiest path, and on the same structures, with no atom moved, a second potential, PET-OMat, has 0.10 eV."]}, "run_times": {"this_calculation": ["The learned potential PET-MAD, relaxations and nudged elastic bands for an interstitial's hops, then single points of the smaller cell in PET-OMat (49 atoms, at least 55 paths, minima and saddles relaxed again with 289 atoms): 59 min on 16 vCPUs (AMD EPYC).", "The learned potential PET-MAD, finite-difference Hessian to precondition DFT's steps, 4 runs (49 atoms): 27 to 29 s each on 4 vCPUs (AMD EPYC), summing to 1.9 min.", "r²SCAN single point, 8 runs (49 atoms, 96 k-points): 61 to 76 s each on 16 vCPUs (AMD EPYC), summing to 9.0 min.", "Together these used 18 vCPU-hours."]}}